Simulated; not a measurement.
{"material": "amorphous SiO₂/largely crystalline HfO₂ with an oxide layer of 75% Tm and 25% In", "family": "dipole layers between amorphous silica and largely crystalline hafnia", "design": {"dopant": "Tm", "codopant": "In", "share": 25}, "added_cations_1e14_per_cm2": {"In": 1.81, "Tm": 5.44}, "method": "Learned potentials made this structure. NEP89 quenched the two films, and PET-MAD relaxed them, and then, with every mass set to 25 u, melted the middle of the stack at 5000 K, held it at 3200 K for 4.5 ps, cooled it to 1400 K in 9 ps and then to 100 K, and relaxed it. r²SCAN in our DFT code at 500 eV (PAW, Γ point, dipole correction) then relaxed it for up to 12 steps, towards 0.12 eV/Å. Atoms tagged 0 stayed where the potentials put them, and those tagged 2 moved as one body. The undoped stacks' and crystalline oxides' values were calculated beforehand in our DFT code, with the same PAW files. A threshold shift is the vacuum step of a blank, which is the same stack with a layer of HfO₂, less this stack's. The learned potential is poor for open 4f shells, so it melted Lu in place of Tm, and only the DFT relaxation tells the two apart. There Tm is trivalent, with its 4f electrons held in the core, so their levels are left out of the gap.", "check_against_measurements": "This method missed its check: for six elements, differences between mean shifts were 0.32 V off, where 0.25 was allowed and predicting no change gives 0.44. That supports a large change's direction, and not its size. The other quantities are unchecked. No measured shift was compared for In. No measured shift was compared for Tm.", "limits": "There is no silicon channel, gate metal or fixed charge, and the layer was put at the interface by hand. The potentials have no explicit long-range electrostatics. PET-MAD's energies favour large dipoles more than r²SCAN's do, so it probably exaggerates differences between layers. The slab's free faces can set its gap. The melt's height is fixed by an assumed volume for each oxide, which the added thickness mostly repeats.", "note": "This is one small glass. Its step scatters from glass to glass by 0.6 to 1.2 V, depending on the layer, so only the mean of many is a prediction. A state's shares are as our DFT code divides it among the atoms, and another division would give other shares.", "caution": "Some of these results are doubtful; see the notes after them.", "zero_of_the_shifts": "The blank only adds HfO₂ to HfO₂, which should shift nothing, yet its vacuum step lies 0.26 ± 0.05 V from that of the stack with no layer, for an unknown cause. So the zero of these shifts is unsure by about that much, and those from the blank were mostly more negative than the measured ones. This layer's mean shift is negative from the blank and positive from the stack with no layer, so the calculation doesn't show which way it moves a threshold.", "threshold_shift_of_all_cells_V": {"mean": -0.171, "standard_error": 0.075, "cells": 128, "mean_from_the_stack_with_no_layer": 0.094}, "r2SCAN": {"vacuum_step_hafnia_less_silica_eV": -1.923, "slab_gap_eV": 3.583, "highest_filled_state_shares": {"Si": 0.05, "O": 0.94, "Hf": 0.0, "Tm": 0.01, "In": 0.0}, "lowest_empty_state_shares": {"Si": 0.0, "O": 0.4, "Hf": 0.6, "Tm": 0.0, "In": 0.0}, "threshold_shift_V": 0.058, "largest_force_left_eV_per_angstrom": 0.028, "dopants": {"In": {"effective_coordination_number": 5.91, "oxygen_bond_angstrom": 2.187, "share_of_its_oxygens_on_Si": 0.2, "share_of_its_oxygens_on_Hf": 0.7}, "Tm": {"effective_coordination_number": 5.19, "oxygen_bond_angstrom": 2.192, "share_of_its_oxygens_on_Si": 0.88, "share_of_its_oxygens_on_Hf": 0.24}}, "Si_O_Si_bridges": 38, "oxygens_on_one_Si": 20, "O_O_bonds": 0}, "structure_from_the_learned_potentials": {"cell_angstrom": [10.5, 10.5, 29.0], "elements": "Si O O O O Si O Si O O O O O O O O Si O O O O Si Si O Si Si Si Si O O O O O O O O O Si O O O Si Si O O O Si O Si Si Si Si O O Si O O O O O O O Si Si O O Si Si O Si O O O O O O O Hf O O O O O O Hf Hf Hf Hf Hf Hf Hf O O Hf Hf Hf Hf Hf Hf Hf Hf Hf Hf O O O O O Hf O O O Hf O O Hf O O O O O O O O O O O O O Hf O O Hf O O O O O Hf O O O O O O O Tm In In O O Tm O O O Tm O Tm Tm O O O O Tm", "tags": "00000110011001011111111110001000100000011011111001110100100101001111111022111212111212111222212111111221221221112122111222122212221122221112211211111111111111111111", "positions_angstrom": [[9.438, 1.567, 7.273], [3.667, 6.087, 7.432], [10.252, 8.343, 5.652], [7.912, 2.169, 7.426], [0.241, 3.894, 8.554], [9.343, 9.676, 11.51], [6.473, 2.299, 11.895], [0.986, 3.529, 7.181], [6.335, 0.138, 7.187], [7.064, 5.019, 10.87], [4.679, 0.806, 11.232], [3.45, 8.221, 8.956], [4.907, 9.695, 5.296], [1.467, 2.285, 10.526], [9.073, 8.654, 8.152], [3.228, 2.4, 13.077], [1.532, 5.472, 13.633], [7.695, 1.24, 13.842], [1.398, 5.673, 9.942], [5.618, 6.904, 11.999], [6.893, 6.046, 14.292], [6.355, 6.459, 10.597], [7.158, 2.715, 13.335], [1.546, 4.34, 12.518], [10.446, 5.14, 9.556], [6.342, 1.71, 7.542], [2.511, 9.424, 8.366], [1.383, 8.343, 5.856], [7.864, 10.143, 11.127], [2.467, 2.821, 7.303], [5.47, 8.047, 7.236], [5.261, 2.635, 6.726], [8.312, 3.792, 12.957], [9.355, 0.16, 6.492], [1.267, 4.969, 6.506], [10.402, 2.577, 6.417], [9.43, 6.233, 8.892], [3.481, 10.419, 5.707], [10.253, 1.352, 8.667], [1.77, 10.336, 9.444], [5.229, 6.373, 9.428], [2.72, 5.62, 6.186], [0.793, 1.733, 15.661], [9.644, 4.375, 10.774], [6.034, 1.822, 9.157], [6.342, 5.851, 17.313], [3.644, 0.88, 12.556], [7.583, 8.795, 5.907], [6.082, 9.27, 6.372], [5.416, 2.199, 10.604], [5.921, 7.157, 13.596], [8.934, 7.692, 9.434], [2.229, 6.995, 5.422], [10.337, 0.498, 11.215], [9.071, 9.065, 6.563], [2.196, 9.582, 5.137], [9.425, 9.291, 13.095], [1.453, 8.596, 7.462], [3.56, 4.339, 5.519], [7.408, 7.533, 9.977], [3.37, 10.364, 7.348], [9.831, 8.443, 10.56], [4.518, 7.212, 8.245], [3.714, 2.834, 6.206], [6.176, 3.318, 14.52], [0.091, 5.806, 14.288], [3.041, 6.839, 14.826], [8.464, 4.924, 11.743], [2.221, 6.964, 13.386], [0.723, 0.982, 9.906], [4.47, 3.452, 10.495], [3.457, 1.497, 5.276], [0.279, 9.847, 21.836], [3.783, 2.073, 22.045], [7.148, 3.519, 18.185], [2.259, 0.202, 12.315], [5.385, 0.531, 19.672], [7.282, 0.601, 23.425], [5.575, 5.933, 19.937], [7.278, 9.847, 21.838], [9.053, 8.705, 15.843], [2.437, 7.525, 16.132], [1.931, 5.957, 19.82], [5.53, 7.008, 23.856], [7.284, 4.798, 19.76], [3.781, 0.599, 23.424], [9.016, 2.391, 18.086], [5.665, 2.133, 18.517], [2.085, 7.33, 18.129], [2.03, 8.438, 22.321], [9.031, 3.191, 22.341], [9.028, 4.565, 23.81], [2.031, 1.751, 23.86], [7.214, 9.798, 19.657], [5.53, 8.438, 22.321], [0.418, 9.909, 19.708], [1.883, 2.246, 18.531], [7.203, 4.803, 15.919], [5.438, 7.231, 18.417], [3.73, 4.745, 19.717], [3.822, 9.757, 19.768], [7.279, 5.857, 23.435], [3.78, 5.858, 23.435], [5.552, 8.561, 20.205], [9.029, 7.007, 23.856], [5.529, 9.812, 23.788], [2.365, 0.542, 19.381], [2.028, 4.565, 23.81], [5.531, 3.19, 22.342], [9.02, 3.492, 20.078], [0.66, 0.677, 14.441], [8.714, 3.507, 16.314], [0.28, 5.857, 23.434], [4.59, 7.184, 14.534], [3.778, 4.598, 21.856], [0.281, 0.601, 23.424], [7.208, 8.373, 18.234], [1.946, 3.45, 20.193], [5.303, 1.583, 16.728], [0.279, 4.599, 21.854], [5.53, 4.566, 23.809], [7.28, 4.6, 21.855], [6.758, 8.537, 13.679], [0.28, 2.076, 22.045], [9.033, 9.81, 23.789], [2.029, 7.007, 23.854], [9.999, 1.287, 16.562], [3.78, 7.321, 22.039], [0.279, 7.321, 22.037], [9.03, 8.436, 22.321], [10.491, 1.255, 19.102], [8.889, 6.016, 19.359], [2.032, 3.19, 22.341], [9.031, 1.75, 23.863], [7.28, 7.32, 22.038], [7.282, 2.075, 22.046], [0.681, 3.146, 14.889], [7.653, 0.962, 18.58], [0.191, 4.966, 19.608], [5.533, 1.75, 23.863], [2.031, 9.812, 23.789], [9.061, 9.116, 20.159], [2.069, 8.625, 20.186], [3.775, 9.846, 21.836], [3.761, 3.137, 18.414], [2.647, 5.187, 14.898], [1.092, 2.005, 12.737], [9.142, 7.566, 17.6], [10.474, 4.76, 16.096], [4.655, 0.481, 13.802], [8.768, 6.385, 12.257], [2.533, 4.112, 10.687], [3.887, 8.596, 18.162], [0.346, 3.59, 18.038], [2.204, 1.768, 16.495], [9.179, 10.484, 14.898], [0.429, 8.684, 18.16], [8.897, 7.293, 14.145], [4.26, 2.189, 15.094], [5.548, 3.436, 20.241], [0.469, 6.09, 17.71], [3.744, 6.029, 18.138], [8.744, 6.082, 16.109], [6.483, 10.366, 12.61]]}, "structure_after_r2SCAN": {"cell_angstrom": [10.5, 10.5, 29.0], "elements": "Si O O O O Si O Si O O O O O O O O Si O O O O Si Si O Si Si Si Si O O O O O O O O O Si O O O Si Si O O O Si O Si Si Si Si O O Si O O O O O O O Si Si O O Si Si O Si O O O O O O O Hf O O O O O O Hf Hf Hf Hf Hf Hf Hf O O Hf Hf Hf Hf Hf Hf Hf Hf Hf Hf O O O O O Hf O O O Hf O O Hf O O O O O O O O O O O O O Hf O O Hf O O O O O Hf O O O O O O O Tm In In O O Tm O O O Tm O Tm Tm O O O O Tm", "tags": "00000110011001011111111110001000100000011011111001110100100101001111111022111212111212111222212111111221221221112122111222122212221122221112211211111111111111111111", "positions_angstrom": [[9.438, 1.567, 7.273], [3.667, 6.087, 7.432], [10.252, 8.343, 5.652], [7.912, 2.169, 7.426], [0.241, 3.894, 8.554], [9.434, 9.71, 11.426], [6.554, 2.308, 11.9], [0.986, 3.529, 7.181], [6.335, 0.138, 7.187], [7.139, 4.955, 10.741], [4.822, 0.769, 11.209], [3.45, 8.221, 8.956], [4.907, 9.695, 5.296], [1.566, 2.298, 10.406], [9.073, 8.654, 8.152], [3.409, 2.319, 13.097], [1.736, 5.53, 13.364], [7.838, 1.24, 13.783], [1.418, 5.775, 9.833], [5.708, 6.788, 11.982], [7.03, 6.024, 14.302], [6.41, 6.404, 10.546], [7.283, 2.712, 13.312], [1.864, 4.362, 12.291], [10.48, 5.179, 9.527], [6.342, 1.71, 7.542], [2.511, 9.424, 8.366], [1.383, 8.343, 5.856], [7.963, 10.178, 11.025], [2.467, 2.821, 7.303], [5.47, 8.047, 7.236], [5.261, 2.635, 6.726], [8.397, 3.814, 12.906], [9.355, 0.16, 6.492], [1.267, 4.969, 6.506], [10.402, 2.577, 6.417], [9.43, 6.233, 8.892], [3.481, 10.419, 5.707], [10.253, 1.352, 8.667], [1.778, 10.33, 9.434], [5.232, 6.352, 9.419], [2.72, 5.62, 6.186], [1.013, 1.757, 15.476], [9.764, 4.397, 10.784], [6.075, 1.819, 9.152], [6.842, 5.895, 17.457], [3.778, 0.812, 12.522], [7.583, 8.795, 5.907], [6.082, 9.27, 6.372], [5.504, 2.188, 10.609], [6.068, 7.099, 13.547], [8.947, 7.695, 9.425], [2.229, 6.995, 5.422], [10.418, 0.541, 11.194], [9.071, 9.065, 6.563], [2.196, 9.582, 5.137], [9.507, 9.312, 13.005], [1.453, 8.596, 7.462], [3.56, 4.339, 5.519], [7.414, 7.533, 9.945], [3.37, 10.364, 7.348], [9.894, 8.439, 10.519], [4.518, 7.212, 8.245], [3.714, 2.834, 6.206], [6.352, 3.292, 14.546], [0.257, 5.826, 13.95], [3.172, 6.898, 14.652], [8.51, 4.914, 11.664], [2.469, 6.997, 13.154], [0.768, 1.001, 9.861], [4.56, 3.44, 10.516], [3.457, 1.497, 5.276], [0.54, 10.006, 21.574], [4.044, 2.232, 21.782], [7.368, 3.556, 17.861], [2.384, 0.212, 12.18], [5.664, 0.658, 19.552], [7.543, 0.76, 23.163], [5.777, 6.092, 19.781], [7.539, 10.006, 21.576], [9.251, 8.715, 15.702], [2.552, 7.668, 15.898], [2.224, 6.083, 19.561], [5.791, 7.167, 23.594], [7.485, 4.956, 19.412], [4.042, 0.758, 23.161], [9.289, 2.484, 17.889], [5.916, 2.177, 18.306], [2.34, 7.462, 17.888], [2.291, 8.597, 22.058], [9.292, 3.35, 22.078], [9.29, 4.724, 23.547], [2.293, 1.91, 23.598], [7.479, 9.914, 19.414], [5.792, 8.597, 22.058], [0.688, 10.03, 19.455], [2.15, 2.37, 18.303], [7.483, 4.792, 15.894], [5.696, 7.373, 18.236], [4.003, 4.879, 19.444], [4.082, 9.896, 19.505], [7.541, 6.016, 23.173], [4.041, 6.017, 23.172], [5.798, 8.683, 19.948], [9.291, 7.166, 23.593], [5.79, 9.971, 23.525], [2.622, 0.651, 19.104], [2.289, 4.724, 23.547], [5.792, 3.349, 22.079], [9.248, 3.64, 19.783], [0.857, 0.683, 14.29], [9.031, 3.546, 16.101], [0.541, 6.016, 23.171], [4.749, 7.162, 14.495], [4.039, 4.757, 21.593], [0.542, 0.76, 23.161], [7.436, 8.515, 17.992], [2.228, 3.581, 19.943], [5.438, 1.342, 16.67], [0.54, 4.758, 21.592], [5.791, 4.725, 23.547], [7.542, 4.759, 21.592], [6.904, 8.479, 13.585], [0.542, 2.235, 21.783], [9.294, 9.969, 23.526], [2.29, 7.166, 23.592], [10.258, 1.319, 16.426], [4.042, 7.48, 21.776], [0.54, 7.48, 21.775], [9.292, 8.596, 22.058], [10.763, 1.4, 18.935], [9.177, 6.156, 19.158], [2.293, 3.349, 22.078], [9.292, 1.909, 23.6], [7.541, 7.48, 21.775], [7.543, 2.234, 21.784], [0.881, 3.155, 14.682], [7.912, 1.065, 18.366], [0.464, 5.088, 19.357], [5.794, 1.909, 23.6], [2.292, 9.972, 23.527], [9.324, 9.224, 19.908], [2.338, 8.762, 19.942], [4.037, 10.005, 21.573], [4.037, 3.255, 18.131], [2.692, 5.273, 14.774], [1.286, 2.067, 12.609], [9.384, 7.61, 17.437], [10.796, 4.848, 15.835], [4.779, 0.352, 13.75], [8.712, 6.406, 12.132], [2.631, 4.144, 10.329], [4.133, 8.712, 17.92], [0.629, 3.696, 17.795], [2.434, 1.819, 16.29], [9.378, 10.509, 14.794], [0.688, 8.791, 17.928], [9.033, 7.301, 13.996], [4.441, 2.097, 15.042], [5.824, 3.58, 19.963], [0.744, 6.178, 17.49], [4.05, 6.138, 17.842], [9.018, 6.084, 15.936], [6.616, 10.334, 12.556]]}, "notes_on_the_results": {"known_limit": "Where our DFT code holds a lanthanide's 4f shell in the core, it uses pslibrary's PAW files with an added f projector. That projector was set by agreement with VASP, so a repeat in VASP isn't wholly independent. "}, "run_times": ["melt and quench of 2 cells with the learned potential PET-MAD, 64 runs (164 atoms): 2,062 to 6,628 s each on 4 vCPUs (AMD EPYC, Intel Xeon).", "r²SCAN relaxation in our DFT code, 128 runs (164 atoms): 166 to 1,168 s each on 16 vCPUs (AMD EPYC, Intel Xeon).", "HSE06 single point in our DFT code, 4 runs (164 atoms): 522 to 1,091 s each on 16 vCPUs (AMD EPYC, Intel Xeon)."]}